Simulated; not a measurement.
{"series": "Core levels after adsorption of N2H4 on the bare (110) faces of zinc-blende semiconductors", "what_changes": "the compound", "about": "These values are gathered from the members' own records, and the series may have further members that aren't given here. A pair of members is compared in the methods that have both. The methods disagree on it if two put it in opposite orders, each by more than any stated margin, and it's otherwise too close to tell if one is within that margin. Signs are counted likewise. A percentage is null where the mean size is within the margin. Agreement between methods doesn't show that they're right.", "quantities": [{"quantity": "N 1s binding energy from the clean face's vacuum level, in eV", "methods_and_checks": ["Plane-wave PAW DFT in VASP 6.6.1, as the difference of total energies with and without a core hole, corrected on a surface for the hole's periodic images. Each functional takes the same structure, which r²SCAN+rVV10 in our DFT code relaxed, mostly from a learned potential's proposal. Each element's binding energies are tied to one measured line, so the functionals' agreement on their size shows little, and it's their changes between members that test them. The runs have a frozen core, and on our test molecules r²SCAN's 2p shifts of Al, Si, P and S were on average 6 to 7% larger than all-electron PySCF's, by up to 0.6 eV, and some metals' were off by as large a share or more. A small shift whose initial- and final-state parts nearly cancel can be off by a larger one. A member with unlike atoms of an element gives the sort that its note names. Unless the quantity names an element, that atom can be of another element from one member to the next, as the one that binds comes first. Outside metals each face has its own zero, its vacuum level, so a change of binding energy between faces includes that of their potentials, and spectra wouldn't show it as it stands. Members can differ in their site and coverage, and their own records have the known errors."], "members": [{"member": "bare GaAs(110)", "note": "1s of N in N2H4, bonded to 2 H and N, and to Ga of the surface; its sort is unchecked against measurements", "r²SCAN": 405.79, "HSE06": 405.82, "PBEsol": 405.73}, {"member": "bare In₀.₅Ga₀.₅As(110)", "note": "1s of N in N2H4, bonded to 2 H and N, and to Ga of the surface; its sort is unchecked against measurements", "r²SCAN": 405.71, "HSE06": 405.73, "PBEsol": 405.66}], "agreement": {"margin": 0.1, "all methods": {"on_each_member's_sign": {"agree": 2, "disagree": 0}, "on_each_pair's_order": {"agree": 0, "disagree": 0, "too_close_to_tell": 1}}, "HSE06 against r²SCAN": {"on_each_member's_sign": {"agree": 2, "disagree": 0}, "on_each_pair's_order": {"agree": 0, "disagree": 0, "too_close_to_tell": 1}, "mean_difference": 0.025, "mean_absolute_difference_as_percent_of_the_mean_size": 0.0, "mean_absolute_difference_in_changes_between_members_as_percent_of_their_mean_size": null}, "PBEsol against r²SCAN": {"on_each_member's_sign": {"agree": 2, "disagree": 0}, "on_each_pair's_order": {"agree": 0, "disagree": 0, "too_close_to_tell": 1}, "mean_difference": -0.055, "mean_absolute_difference_as_percent_of_the_mean_size": 0.0, "mean_absolute_difference_in_changes_between_members_as_percent_of_their_mean_size": null}}}, {"quantity": "shift from free N2H4's N bonded to 2 H and N, in eV", "methods_and_checks": ["Plane-wave PAW DFT in VASP 6.6.1, as the difference of total energies with and without a core hole, corrected on a surface for the hole's periodic images. Each functional takes the same structure, which r²SCAN+rVV10 in our DFT code relaxed, mostly from a learned potential's proposal. Each element's binding energies are tied to one measured line, so the functionals' agreement on their size shows little, and it's their changes between members that test them. The runs have a frozen core, and on our test molecules r²SCAN's 2p shifts of Al, Si, P and S were on average 6 to 7% larger than all-electron PySCF's, by up to 0.6 eV, and some metals' were off by as large a share or more. A small shift whose initial- and final-state parts nearly cancel can be off by a larger one. A member with unlike atoms of an element gives the sort that its note names. Unless the quantity names an element, that atom can be of another element from one member to the next, as the one that binds comes first. Outside metals each face has its own zero, its vacuum level, so a change of binding energy between faces includes that of their potentials, and spectra wouldn't show it as it stands. Members can differ in their site and coverage, and their own records have the known errors."], "members": [{"member": "bare GaAs(110)", "note": "1s of N in N2H4, bonded to 2 H and N, and to Ga of the surface; counted from free N2H4's N bonded to 2 H and N; its sort is unchecked against measurements", "r²SCAN": -0.17, "HSE06": -0.17, "PBEsol": -0.28}, {"member": "bare In₀.₅Ga₀.₅As(110)", "note": "1s of N in N2H4, bonded to 2 H and N, and to Ga of the surface; counted from free N2H4's N bonded to 2 H and N; its sort is unchecked against measurements", "r²SCAN": -0.24, "HSE06": -0.26, "PBEsol": -0.34}], "agreement": {"margin": 0.1, "all methods": {"on_each_member's_sign": {"agree": 2, "disagree": 0}, "on_each_pair's_order": {"agree": 0, "disagree": 0, "too_close_to_tell": 1}}, "HSE06 against r²SCAN": {"on_each_member's_sign": {"agree": 2, "disagree": 0}, "on_each_pair's_order": {"agree": 0, "disagree": 0, "too_close_to_tell": 1}, "mean_difference": -0.01, "mean_absolute_difference_as_percent_of_the_mean_size": 4.9, "mean_absolute_difference_in_changes_between_members_as_percent_of_their_mean_size": null}, "PBEsol against r²SCAN": {"on_each_member's_sign": {"agree": 2, "disagree": 0}, "on_each_pair's_order": {"agree": 0, "disagree": 0, "too_close_to_tell": 1}, "mean_difference": -0.105, "mean_absolute_difference_as_percent_of_the_mean_size": 51.2, "mean_absolute_difference_in_changes_between_members_as_percent_of_their_mean_size": null}}}, {"quantity": "shift from the substrate's own line, of a surface atom that the species has changed, in eV", "methods_and_checks": ["Plane-wave PAW DFT in VASP 6.6.1, as the difference of total energies with and without a core hole, corrected on a surface for the hole's periodic images. Each functional takes the same structure, which r²SCAN+rVV10 in our DFT code relaxed, mostly from a learned potential's proposal. Each element's binding energies are tied to one measured line, so the functionals' agreement on their size shows little, and it's their changes between members that test them. The runs have a frozen core, and on our test molecules r²SCAN's 2p shifts of Al, Si, P and S were on average 6 to 7% larger than all-electron PySCF's, by up to 0.6 eV, and some metals' were off by as large a share or more. A small shift whose initial- and final-state parts nearly cancel can be off by a larger one. A member with unlike atoms of an element gives the sort that its note names. Unless the quantity names an element, that atom can be of another element from one member to the next, as the one that binds comes first. Outside metals each face has its own zero, its vacuum level, so a change of binding energy between faces includes that of their potentials, and spectra wouldn't show it as it stands. Members can differ in their site and coverage, and their own records have the known errors."], "members": [{"member": "bare GaAs(110)", "note": "2p3/2 of surface Ga bonded to 3 As, and to N of the species; its sort is unchecked against measurements", "r²SCAN": 0.04, "HSE06": 0.05, "PBEsol": 0.05}, {"member": "bare In₀.₅Ga₀.₅As(110)", "note": "2p3/2 of surface Ga bonded to 3 As, and to N of the species; its sort is unchecked against measurements", "r²SCAN": -0.03, "HSE06": -0.02, "PBEsol": -0.03}], "agreement": {"margin": 0.1, "all methods": {"on_each_member's_sign": {"agree": 0, "disagree": 0, "too_close_to_tell": 2}, "on_each_pair's_order": {"agree": 0, "disagree": 0, "too_close_to_tell": 1}}, "HSE06 against r²SCAN": {"on_each_member's_sign": {"agree": 0, "disagree": 0, "too_close_to_tell": 2}, "on_each_pair's_order": {"agree": 0, "disagree": 0, "too_close_to_tell": 1}, "mean_difference": 0.01, "mean_absolute_difference_as_percent_of_the_mean_size": null, "mean_absolute_difference_in_changes_between_members_as_percent_of_their_mean_size": null}, "PBEsol against r²SCAN": {"on_each_member's_sign": {"agree": 0, "disagree": 0, "too_close_to_tell": 2}, "on_each_pair's_order": {"agree": 0, "disagree": 0, "too_close_to_tell": 1}, "mean_difference": 0.005, "mean_absolute_difference_as_percent_of_the_mean_size": null, "mean_absolute_difference_in_changes_between_members_as_percent_of_their_mean_size": null}}}]}